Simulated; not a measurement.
{"formula": "CaInVF6", "space_group": "P312", "property": "phonon spectrum", "method": {"name": "harmonic phonons by finite displacements in r²SCAN+U", "program": "The DFT code for the forces and phonopy 4.13 for the interpolation, with our own scripts for the force constants and sums", "known_error": "In our tests of r²SCAN on magnetic insulators, mostly with a U, the highest optical frequency at Γ, without any longitudinal shift, was typically 1% from the measured one and at worst 35% (17 crystals), and the entropy, which lacks the spins' part, up to 22% too low (4)."}, "notes": ["The force constants are from frozen waves at 4 distinct wavevectors, on a superlattice that is at least 11 Å across.", "The LO–TO splitting is from Born charges and ε∞ found by perturbation theory with PBEsol+U, on the crystal as relaxed in PBEsol+U, with a U of 2.4 eV on V, so the longitudinal modes and the highest frequency are less sure than the rest.", "The optical frequencies at Γ are without the shift of the longitudinal modes.", "The sums over the modes are given whether or not the crystal survives to each temperature, and leave out anharmonicity, thermal expansion and the spins' part.", "An instability between the calculated wavevectors could be missed, as could a weak one to a uniform strain.", "The Debye temperature is that of a Debye spectrum with the same mean frequency, and can lie far from the usual one, which rests on the sound waves.", "The dispersion's lines are in the reciprocal axes of the conventional cell, and run from Γ up to the wave that doubles the primitive cell. A point with * is interpolated, which is least sure for the lowest branches, and can make a real mode imaginary. At ζ = 0 the longitudinal modes have their shift for that direction.", "The remaining notes are on the crystal's structure and ground state.", "In our tests on five chlorides and bromides, the gap in r²SCAN with a U was up to 1.5 eV too narrow. We have tested no fluoride, whose gap may be several eV too narrow.", "r²SCAN+U can choose the wrong magnetic order, or give one to a crystal that really has none."], "caution": "Some of these results are doubtful; see the notes after them.", "structure": {"cell": {"a": 5.712, "c": 5.647}, "sites": [["Ca", "1a", 0, 0, 0], ["In", "1d", "1/3", "2/3", 0.5], ["V", "1e", "2/3", "1/3", 0], ["F", "6l", 0.3732, 0.0576, 0.8089]], "relaxed_in": "r²SCAN+U (U = 1 eV on V)", "starting_structure": "a calculated one from the Alexandria database"}, "values": {"has_imaginary_modes": null, "highest_frequency_cm-1": 553, "optical_frequencies_at_gamma_cm-1": [49, 53, 53, 76, 98, 98, 155, 194, 196, 196, 242, 242, 278, 278, 286, 286, 318, 353, 353, 361, 447, 475, 475, 499], "highest_longitudinal_frequency_at_gamma_cm-1": 553, "frequencies_at_zone_boundary_cm-1": {"M": [11, 26, 46, 55, 57, 65, 101, 120, 148, 155, 183, 184, 191, 220, 239, 270, 285, 299, 314, 326, 344, 356, 382, 446, 475, 506, 546], "L": [25, 34, 39, 43, 45, 67, 97, 130, 130, 155, 172, 182, 195, 220, 245, 272, 295, 303, 305, 334, 357, 363, 373, 456, 486, 498, 507], "A": [40, 40, 46, 46, 58, 86, 95, 95, 104, 178, 180, 198, 198, 241, 241, 275, 275, 305, 305, 330, 349, 349, 359, 468, 468, 497, 543]}, "dispersion_cm-1": {"(ζ, 0, 0)": {"ζ = 0": [0, 0, 0, 49, 53, 74, 76, 98, 99, 155, 194, 196, 200, 242, 252, 278, 279, 286, 287, 318, 353, 361, 388, 447, 475, 499, 553], "ζ = 1/4*": [9, 28, 45, 55, 57, 74, 91, 100, 109, 151, 187, 198, 205, 233, 238, 273, 281, 296, 305, 315, 348, 362, 385, 446, 476, 502, 550], "ζ = 1/2": [11, 26, 46, 55, 57, 65, 101, 120, 148, 155, 183, 184, 191, 220, 239, 270, 285, 299, 314, 326, 344, 356, 382, 446, 475, 506, 546]}, "(ζ, ζ, 0)": {"ζ = 0": [0, 0, 0, 49, 53, 74, 76, 98, 99, 155, 194, 196, 200, 242, 252, 278, 279, 286, 287, 318, 353, 361, 388, 447, 475, 499, 553], "ζ = 1/3*": [39, 39, 49, 49, 61, 61, 113, 116, 142, 144, 181, 195, 203, 221, 226, 276, 289, 293, 310, 328, 346, 359, 364, 444, 508, 511, 521], "ζ = 1/2": [11, 26, 46, 55, 57, 65, 101, 120, 148, 155, 183, 184, 191, 220, 239, 270, 285, 299, 314, 326, 344, 356, 382, 446, 475, 506, 546]}, "(0, 0, ζ)": {"ζ = 0": [0, 0, 0, 53, 53, 66, 98, 98, 106, 164, 194, 196, 196, 242, 242, 278, 278, 286, 286, 329, 353, 353, 361, 475, 475, 499, 535], "ζ = 1/4*": [22, 26, 39, 51, 53, 81, 94, 99, 102, 168, 190, 195, 198, 240, 243, 273, 277, 294, 298, 330, 348, 355, 360, 467, 476, 498, 539], "ζ = 1/2": [40, 40, 46, 46, 58, 86, 95, 95, 104, 178, 180, 198, 198, 241, 241, 275, 275, 305, 305, 330, 349, 349, 359, 468, 468, 497, 543]}}, "density_of_states": {"bin_width_cm-1": 40, "percent_of_modes": [7, 15, 8, 7, 8, 9, 5, 11, 9, 5, 0, 5, 7, 2]}, "mean_frequency_cm-1": 235, "mean_frequency_by_element_cm-1": {"Ca": 225, "In": 50, "V": 313, "F": 255}, "debye_temperature_of_the_mean_frequency_K": 451, "widest_gap_cm-1": 53, "branch_groups": [{"branches": 13, "range_cm-1": [0, 208], "kinetic_energy_percent": {"F": 58, "In": 23, "Ca": 11}}, {"branches": 2, "range_cm-1": [218, 252], "kinetic_energy_percent": {"F": 72, "Ca": 17, "V": 11}}, {"branches": 8, "range_cm-1": [270, 388], "kinetic_energy_percent": {"F": 83, "Ca": 14}}, {"branches": 4, "range_cm-1": [441, 553], "kinetic_energy_percent": {"F": 61, "V": 37}}], "zero_point_energy_meV_per_atom": 43.7, "vibrational_free_energy_meV_per_atom": {"50 K": 43, "100 K": 38, "200 K": 20, "298 K": -8, "600 K": -133, "1000 K": -356}, "vibrational_entropy_J_per_K_mol_atoms": {"50 K": 5.4, "100 K": 11.9, "200 K": 22.8, "298 K": 31.0, "600 K": 47.2, "1000 K": 59.6}, "isochoric_heat_capacity_J_per_K_mol_atoms": {"50 K": 6.8, "100 K": 12.3, "200 K": 19.0, "298 K": 21.8, "600 K": 24.1, "1000 K": 24.6}, "isochoric_specific_heat_at_298_K_J_per_g_K": 0.613, "mean_on_site_force_constant_N_per_m": {"Ca": 153, "In": 24, "V": 399, "F": 93}, "rms_displacement_along_one_axis_at_298_K_Å": null, "rms_displacement_along_one_axis_at_0_K_Å": null, "rms_displacement_by_axis_at_298_K_Å": null}, "ground_state": {"method": "r²SCAN+U", "program": "dft", "energy_above_hull_meV_per_atom": 83, "magnetic_order": "ferromagnetic", "kind_of_order_is_decided_in_this_method": false}, "notes_on_the_results": {"notes": ["The mode of 11 cm⁻¹ at M is within the calculation's noise of zero, and so might be imaginary.", "The zone's boundary is listed only where a wave doubles the cell. The softest mode there has 58% of its kinetic energy on F, 16% on V and 16% on In. F moves furthest.", "A mode at Γ or on the zone's boundary is too soft, beside the calculation's noise, to be sure of its frequency or that it's real, so the displacements are unsettled and may be far off, and the sums at 50 to 200 K are less sure than the rest.", "The forces are those of its calculated ferromagnetic order at 0 K.", "The remaining notes are on the crystal's structure and ground state.", "The magnetic order is undecided, since the lowest states are too close to rank with confidence.", "The gap depends on the order: in r²SCAN+U and on the same k-points, another state, with opposed spins and no net moment, has a gap that is 0.13 eV wider."]}, "run_times": {"this_property": ["r²SCAN+U single point (9 atoms, 192 k-points, spin-polarised): 25 s on 4 vCPUs (AMD EPYC).", "r²SCAN+U single point, 46 runs (spin-polarised): from 22 s (9 atoms, 192 k-points) to 66 s (18 atoms, 96 k-points) on 16 vCPUs, summing to 35 min.", "PBEsol+U single point, 4 runs (9 atoms, 4×4×4 k-mesh, spin-polarised): from 6 s to 8 s (light settings) on 4 vCPUs (AMD EPYC), summing to 30 s.", "PBEsol+U search for the lowest filling of the orbitals, 2 runs (9 atoms, 3×3×3 k-mesh, spin-polarised, light settings): 7 to 14 s each on 4 vCPUs (AMD EPYC).", "PBEsol+U relaxation (9 atoms, 4×4×4 k-mesh, spin-polarised, 6 steps): 15 s on 4 vCPUs (AMD EPYC).", "PBEsol+U relaxation (9 atoms, 7×7×7 k-mesh, spin-polarised, 2 steps): 10 s on 16 vCPUs (AMD EPYC).", "PBEsol+U single point with band energies, 2 runs (9 atoms, 7×7×7 k-mesh, spin-polarised): 23 s (bands at 28 k-points) and 32 s (bands at 74 k-points) on 4 vCPUs (AMD EPYC).", "PBEsol+U DFPT permittivity and Born charges with their ground state (9 atoms, 5×5×5 k-mesh, 6×6×6 k-mesh for the field's response in a reduced basis, 8×8×8 k-mesh for the sum of the electric susceptibility, spin-polarised): 1.9 min on 16 vCPUs (AMD EPYC).", "phonopy, phonon spectrum and thermal properties from given force constants (9 atoms): 2 s on 4 vCPUs (AMD EPYC).", "phonopy, phonon density of states from given force constants (9 atoms): 2 s on 4 vCPUs (AMD EPYC).", "phonopy, phonon dispersion from given force constants (9 atoms): 1 s on 4 vCPUs (AMD EPYC).", "Together these used 10 vCPU-hours."]}}